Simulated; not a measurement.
{"title": "On SnF₄(001), BCl₃ hands one Cl to one Sn atom that has 2 already, and leaves with one of the surface's halogen atoms", "sort": "barrier of a ligand exchange", "process": "A model of a step in thermal atomic layer etching. Materials and reagents are varied systematically, so this pair needn't be a known or workable etch.", "equation": "F* + BCl₃ → Cl* + BFCl₂", "notation": "A star marks what is bound to the surface. Each gas is the one written molecule, though some would condense or form dimers, as those of Al and Ga do strongly.", "surface": "SnF₄(001). The reacting atom is one of the top Sn atoms, chosen for its low coordination. Before any exchange it has 6 F as neighbours, of which 2 F are terminal. Only paths that hand the ligand to that atom were searched. It already carries 2 Cl in place of as many of the surface's F, in the lowest form that a search with the potential and DFT's relaxations found. A deeper search found a form 0.14 eV lower in r²SCAN+rVV10, from which no path was sought. That state may be metastable, since the learned potential met a form 0.84 eV below its own lowest, in which a ligand was no longer bonded to the reacting atom, and which DFT didn't calculate.", "series": [{"series": "On fluorides and fluorinated surfaces, BCl₃ hands one Cl to a metal atom that has 2 already, and leaves with one of the surface's halogen atoms", "what_changes": "the surface", "here": "SnF₄(001)"}, {"series": "On SnF₄(001), a reagent hands one Cl to one Sn atom that has 2 already, and leaves with one of the surface's halogen atoms", "what_changes": "the reagent", "here": "BCl₃"}, {"series": "On SnF₄(001), BCl₃ hands one Cl after another to one Sn atom", "what_changes": "the number that the atom has already", "here": 2}], "method": {"slab": "The slab was cut from the crystal, at r²SCAN+rVV10's lattice, as a stoichiometric and nonpolar one whose ending the learned potential PET-MAD chose. Both its sides were relaxed in r²SCAN+rVV10 before its lowest atoms were held. For this record DFT relaxed all but the 40 held atoms of the slab's 150 (Sn₃₀Cl₂F₁₁₈), in a periodic cell of 12.84 by 12.84 Å at 90° (1.65 nm²) that is 27.5 Å high.", "dft": "Plane-wave PAW DFT, with a cutoff of 570 eV (around which the plane waves fade out), the Γ point alone, Gaussian smearing of 0.02 eV and a dipole correction. Each gas is one molecule in a box, at the same cutoff. Structures were converged on r²SCAN+rVV10's own forces, to 0.03 eV/Å unless a doubt says otherwise, by our optimiser, in which a learned potential only chooses the next point. Each energy is then a single point with a search for lower electronic states, magnetic ones included. The values in HSE06-D3(BJ), rev-vdW-DF2, RPBE and ωB97M-V are such single points on r²SCAN+rVV10's structures, and not those methods' own minima or saddles. RPBE has no dispersion term, so can put a state that dispersion binds, as it does a large adsorbed molecule, far too high.", "search": "Paths were searched with the potential PET-MAD (PET-MAD-S 1.6, learned from r²SCAN without spin), with D3(BJ) added. From 48 choices of reacting atoms it relaxed 205 poses with the bonds half made, tried to climb from 33 of them to saddles, and drove the bonds from 20 other starts, and found 38 paths, repeats included. The choices were of these sorts: B goes to a bridging F of the same Sn atom; B goes to a terminal F that isn't bonded to that Sn atom. 3 of the lowest paths were then tried in DFT. The record gives one that runs downhill from the gas if there is one, and otherwise the lowest, preferring those without side reactions. Each saddle has a negative curvature in DFT, and was followed down on both sides. A lower path, or another reaction altogether, may exist. Any barrier between the gas and the path's start wasn't searched for in DFT. Where a path's products lie above its saddle, it was ranked mostly by their energy in the potential. The chosen path began with the reagent's centre already on the anion, so DFT also sought the way there, by drawing that bond apart. The given path starts with the steps that it found. The potential also searched for deeper bound states, from about 30 starts in which the ligand had already passed. In r²SCAN+rVV10, none had a rise to the products over 0.1 eV above the path's largest.", "zero_point_terms": "They are harmonic, from the vibrations of 17 atoms at and around the reacting bonds, with all the others held.", "warnings": "The optimiser's points go through the program's interface for dynamics, which can warn of a trajectory's energy whenever the search jumps to an unrelated structure. A real change of electronic state at a given structure shows against its single point, and is then listed as a doubt."}, "known_errors": ["This sort missed our check against the temperatures at which chlorosilanes begin to exchange Cl for F on fluoride powders, which tests only an order. Over 14 cases, the path's highest point over the free reagent in r²SCAN+rVV10 put 16 of 22 like pairs (73%) in the measured order, where the mark was 75% and chance gives 50%. No other reagent or sort of surface was tested. Si(CH₃)₄, which doesn't react, lay above SiCl₄ on 5 of the 5 fluorides that have both values, where the mark was 5 of 6. No single step's measured barrier was found.", "A search with twice the effort and another seed led DFT to a highest saddle or a product over 0.1 eV lower in 8 of 28 repeated cases (by up to 1.19 eV), and to another sort of outcome in 3. On bare oxides alone, it found a lower one in 4 of 7. A finer k-mesh changed 14 cases' energies by 0.003 eV on average (0.4% of their mean size), and by at most 0.01.", "Molecules and crystals passed our check of the changes between like cases, against measured or tabulated enthalpies, which include the vibrations that these energies lack. r²SCAN+rVV10's mean errors, with their shares of the enthalpies' mean size, were 0.17 eV (5%) for 19 sublimations of halides, 0.10 eV (9%) for 13 gaseous dimers and adducts, 0.31 eV (33%) for 9 gas reactions that each exchange two to four F for Cl (half of it from InF₃ alone) and 0.33 eV (35%) for 4 reactions that form gaseous acetylacetonates. In the first two groups its values mostly lie above the enthalpies. On r²SCAN+rVV10's structures the four shares were 4, 8, 50 and 52% in HSE06-D3(BJ); 11, 10, 39 and 46% in rev-vdW-DF2; 43, 42, 41 and 53% in RPBE; 4, 5, 35 and 24% in ωB97M-V.", "Energies are electronic ones, extrapolated to no smearing, with no zero-point, thermal or entropy terms and no spin–orbit coupling. They hold for this slab and coverage, and the slab's size wasn't varied for this case."], "doubts": ["Some of these results are doubtful; see the notes after them."], "reacting_bonds": {"site_and_mechanism": "B goes to a terminal F that isn't bonded to that Sn atom", "bonds_to_form": ["Cl153–Sn13", "B151–F92"], "bonds_to_break": ["B151–Cl153"], "bonds_free_to_break_or_stay": ["F92–Sn16"]}, "outcome": "Two saddles were found on the path.", "values": [{"quantity": "barrier", "definition": "The energy of saddle 2 less that of the adsorbed complex. It's the path's largest rise from a minimum to a later saddle. The path itself starts 0.04 eV above the latter, and no barrier between those two was calculated. Each method takes its own largest such value, among the sound states that it calculated, so in rev-vdW-DF2 and RPBE it's from the adsorbed complex to saddle 1.", "eV": {"r²SCAN+rVV10": 0.6, "HSE06-D3(BJ)": 0.72, "rev-vdW-DF2": 0.46, "RPBE": 0.77, "ωB97M-V": 0.58}, "agreement": "The slab's 4 methods with dispersion span 0.26 eV, or 43% of r²SCAN+rVV10's value.", "zero_point_term_to_add_eV": {"r²SCAN+rVV10": 0.01}}, {"quantity": "saddle's energy from the gas", "definition": "The energy of saddle 2 less that of the reactants apart. It's negative where the saddle lies below the gas's level. Each method takes its own largest such value, among the sound states that it calculated, so in rev-vdW-DF2 and RPBE it's from the reactants apart to saddle 1.", "eV": {"r²SCAN+rVV10": 0.29, "HSE06-D3(BJ)": 0.4, "rev-vdW-DF2": 0.18, "RPBE": 0.91, "ωB97M-V": 0.26}, "agreement": "The slab's 4 methods with dispersion agree on the sign, and span 0.22 eV, or 76% of r²SCAN+rVV10's value. RPBE, without dispersion, has the same sign as r²SCAN+rVV10.", "zero_point_term_to_add_eV": {"r²SCAN+rVV10": 0.03}}, {"quantity": "reverse barrier", "definition": "The energy of saddle 2 less that of the path's end. It's the largest such rise on the way back from the path's end. Each method takes its own largest such value, among the sound states that it calculated, so in rev-vdW-DF2 and RPBE it's from the path's end to saddle 1.", "eV": {"r²SCAN+rVV10": 0.04, "HSE06-D3(BJ)": 0.02, "rev-vdW-DF2": 0.13, "RPBE": 0.27, "ωB97M-V": 0.08}, "agreement": "The slab's 4 methods with dispersion span 0.11 eV.", "zero_point_term_to_add_eV": {"r²SCAN+rVV10": -0.01}}, {"quantity": "largest rise", "definition": "Each method's own largest rise from one state to a later one, between the reactants and the products, among the states that it calculated. In r²SCAN+rVV10 it's from the adsorbed complex to saddle 2.", "eV": {"r²SCAN+rVV10": 0.6, "HSE06-D3(BJ)": 0.72, "rev-vdW-DF2": 0.46, "RPBE": 0.91, "ωB97M-V": 0.58}, "agreement": "The slab's 4 methods with dispersion span 0.26 eV, or 43% of r²SCAN+rVV10's value.", "zero_point_term_to_add_eV": {"r²SCAN+rVV10": 0.01}}, {"quantity": "adsorption energy", "definition": "The energy of the adsorbed complex less that of the reactants apart. It's negative where the gas binds, before it reacts. Only places near the reacting sites were searched.", "eV": {"r²SCAN+rVV10": -0.31, "HSE06-D3(BJ)": -0.32, "rev-vdW-DF2": -0.28, "RPBE": 0.13, "ωB97M-V": -0.32}, "agreement": "The slab's 4 methods with dispersion agree on the sign, and span 0.04 eV, or 13% of r²SCAN+rVV10's value. RPBE, without dispersion, has the opposite sign to r²SCAN+rVV10.", "zero_point_term_to_add_eV": {"r²SCAN+rVV10": 0.01}}, {"quantity": "reaction energy", "definition": "The energy of the products apart less that of the reactants apart. It's negative where the step releases energy. The surface after was relaxed from this path's end, and may not be in its lowest form.", "eV": {"r²SCAN+rVV10": 0.24, "HSE06-D3(BJ)": 0.14, "rev-vdW-DF2": -0.25, "RPBE": -0.73, "ωB97M-V": 0.2}, "agreement": "The slab's 4 methods with dispersion disagree on the sign, and span 0.49 eV, at least twice the size of r²SCAN+rVV10's value. RPBE, without dispersion, has the opposite sign to r²SCAN+rVV10.", "zero_point_term_to_add_eV": {"r²SCAN+rVV10": -0.01}}, {"quantity": "reaction energy before anything leaves", "definition": "The energy of the path's end less that of the reactants apart.", "eV": {"r²SCAN+rVV10": 0.25, "HSE06-D3(BJ)": 0.38, "rev-vdW-DF2": 0.04, "RPBE": 0.64, "ωB97M-V": 0.19}, "agreement": "The slab's 4 methods with dispersion agree on the sign, and span 0.34 eV, or 136% of r²SCAN+rVV10's value. RPBE, without dispersion, has the same sign as r²SCAN+rVV10.", "zero_point_term_to_add_eV": {"r²SCAN+rVV10": 0.04}}, {"quantity": "desorption energy of what leaves", "definition": "The energy of the products apart less that of the path's end. It includes the surface's relaxation afterwards, and no barrier to it was searched for.", "eV": {"r²SCAN+rVV10": -0.01, "HSE06-D3(BJ)": -0.23, "rev-vdW-DF2": -0.3, "RPBE": -1.37, "ωB97M-V": 0.01}, "agreement": "The slab's 4 methods with dispersion lie on both sides of zero, and span 0.31 eV.", "zero_point_term_to_add_eV": {"r²SCAN+rVV10": -0.04}}, {"quantity": "reaction energy once the surface has settled", "definition": "The same equation's energy, with the surface after in the lowest form that a separate search found for the ligand on that atom. It was relaxed by DFT, at a cutoff of 570 eV throughout, and no path to it was calculated. This record's doubts don't cover that form. It counts from the lower form of the starting surface, and not from the path's own. In that form, 1 Cl lies under the surface, and no way there was calculated. So that state's energy isn't that of binding on top. r²SCAN+rVV10 chose those forms, and in RPBE the path's own product is lower.", "eV": {"r²SCAN+rVV10": -0.15, "rev-vdW-DF2": -0.21, "RPBE": -0.08, "HSE06-D3(BJ)": -0.23, "ωB97M-V": -0.13}, "agreement": "The slab's 4 methods with dispersion agree on the sign, and span 0.10 eV, or 67% of r²SCAN+rVV10's value. RPBE, without dispersion, has the same sign as r²SCAN+rVV10."}], "rate_constants": {"about": "log₁₀ of rates in s⁻¹ over one saddle at one site, by harmonic transition-state theory. Each takes its method's energies, and r²SCAN+rVV10's quantum vibrations of the atoms that the zero-point terms cover, with those under 50 cm⁻¹ raised to that. The spread is that of the methods with dispersion. It isn't the whole error, since tunnelling, other paths, anharmonic motion and the other atoms' entropy are left out. None is given where a barrier is too low for the theory, or from a molecule that the method binds by under 3kT. They haven't been checked against measurements, and aren't rates of growth or etching.", "tables": [{"of": "From the gas over saddle 2. It's for a free site and an ideal gas at 1 Torr, and holds while adsorbed molecules mostly desorb again. None is given where they would mostly fill the site. In rev-vdW-DF2 and RPBE another of the path's rises is larger, so there the step can be slower than this.", "rates": [{"celsius": 150, "log10_per_second": {"r²SCAN+rVV10": -4.0, "HSE06-D3(BJ)": -5.3, "rev-vdW-DF2": -1.5, "RPBE": -8.8, "ωB97M-V": -3.7}, "spread_in_decades": 3.8}, {"celsius": 250, "log10_per_second": {"r²SCAN+rVV10": -3.2, "HSE06-D3(BJ)": -4.2, "rev-vdW-DF2": -1.2, "RPBE": -7.1, "ωB97M-V": -2.9}, "spread_in_decades": 3.0}, {"celsius": 350, "log10_per_second": {"r²SCAN+rVV10": -2.6, "HSE06-D3(BJ)": -3.4, "rev-vdW-DF2": -0.9, "RPBE": -5.8, "ωB97M-V": -2.3}, "spread_in_decades": 2.5}]}, {"of": "From the adsorbed complex over saddle 2. The molecule can desorb instead, so this doesn't rank gases by how readily they react. In rev-vdW-DF2 another of the path's rises is larger, so there the step can be slower than this.", "rates": [{"celsius": 150, "log10_per_second": {"r²SCAN+rVV10": 3.6, "HSE06-D3(BJ)": 2.2, "rev-vdW-DF2": 6.5, "RPBE": null, "ωB97M-V": 3.9}, "spread_in_decades": 4.3}, {"celsius": 250, "log10_per_second": {"r²SCAN+rVV10": 5.0, "HSE06-D3(BJ)": 3.8, "rev-vdW-DF2": 7.3, "RPBE": null, "ωB97M-V": 5.2}, "spread_in_decades": 3.5}, {"celsius": 350, "log10_per_second": {"r²SCAN+rVV10": 5.9, "HSE06-D3(BJ)": 5.0, "rev-vdW-DF2": 7.9, "RPBE": null, "ωB97M-V": 6.1}, "spread_in_decades": 2.9}]}]}, "states": {"about": "All of these are r²SCAN+rVV10's, unless a key names another method. An atom's number is its place in the cell, and a bonded neighbour is any atom within about 1.3 times the sum of the covalent radii, which at a saddle can be a mere contact. Energies count from the surface before the step, with any arriving gas far away. An imaginary wavenumber is from DFT's curvature along a direction that the optimiser's model gave, so its size is a lower limit. Stiff vibrations are the harmonic ones above 1300 cm⁻¹, of the atoms around the reacting bonds alone. A slab's gap and edges are those of the whole thin slab at its k-points, surface states and underside included, so they aren't the material's own. Where a molecule has no bound empty level, its LUMO is a state of its box. The dipole is the whole cell's, and is positive where its positive end is on top. A bond is called parted once it's over a fifth longer than at first, so its atoms can still be bonded neighbours.", "in_order": [{"state": "the surface before the step", "is": "a minimum", "lengths_Å": {"F92–Sn16": 1.87}, "bonded_neighbours_Å": {"Sn13": "F79 1.89, F115 2.03, F78 2.06, F90 2.06, Cl150 2.28, Cl149 2.47", "Sn16": "F92 1.87, F93 1.89, F90 2.02, F91 2.03, F127 2.03, F102 2.03", "F92": "Sn16 1.87"}, "bader_charges_e": {"Sn13": 2.6, "Sn16": 2.87, "F92": -0.67}, "gap_eV": {"r²SCAN+rVV10": 3.08, "HSE06-D3(BJ)": 4.07}, "band_edges_from_the_vacuum_eV": {"r²SCAN+rVV10": {"highest_filled": -9.64, "lowest_empty": -6.56}, "HSE06-D3(BJ)": {"highest_filled": -10.38, "lowest_empty": -6.31}}, "dipole_e_Å": 0.24}, {"state": "the arriving gas", "is": "a molecule of BCl₃", "lengths_Å": {"B151–Cl153": 1.74}, "bonded_neighbours_Å": {"B151": "Cl152 1.74, Cl153 1.74, Cl154 1.74", "Cl153": "B151 1.74"}, "bader_charges_e": {"B151": 2.12, "Cl153": -0.71}, "homo_lumo_gap_eV": {"r²SCAN+rVV10": 5.6, "HSE06-D3(BJ)": 6.52}}, {"state": "the adsorbed complex", "is": "a minimum off the path, the lowest that was found with the gas whole, which may lie at another site", "energy_eV": -0.31, "lengths_Å": {"B151–Cl153": 1.75, "B151–F70": 2.7, "Cl153–F36": 3.18}, "bonded_neighbours_Å": {"F36": "Sn2 1.87", "F70": "Sn10 1.88", "B151": "Cl154 1.74, Cl152 1.74, Cl153 1.75", "Cl153": "B151 1.75"}, "bader_charges_e": {"F36": -0.67, "F70": -0.69, "B151": 2.13, "Cl153": -0.71, "sum over the atoms from the gas": 0.02}, "gap_eV": {"r²SCAN+rVV10": 1.61, "HSE06-D3(BJ)": 2.54}, "dipole_e_Å": 0.29}, {"state": "the path's start", "is": "a minimum", "energy_eV": -0.27, "lengths_Å": {"Cl153–Sn13": 4.89, "B151–F92": 2.71, "B151–Cl153": 1.75, "F92–Sn16": 1.88}}, {"state": "saddle 1", "is": "a saddle", "energy_eV": 0.26, "lengths_Å": {"Cl153–Sn13": 3.03, "B151–F92": 1.63, "B151–Cl153": 1.88, "F92–Sn16": 2.0}, "angles_deg": {"B151–Cl153–Sn13": 110, "Cl153–B151–F92": 102, "Sn16–F92–B151": 132}, "imaginary_wavenumber_per_cm": 49, "bonded_neighbours_Å": {"Sn13": "F79 1.89, F115 2.07, F78 2.14, F90 2.18, Cl150 2.28, Cl149 2.53", "Sn16": "F93 1.89, F90 1.98, F92 2.00, F91 2.00, F127 2.01, F102 2.01", "F92": "B151 1.63, Sn16 2.00", "B151": "F92 1.63, Cl152 1.76, Cl154 1.78, Cl153 1.88", "Cl153": "B151 1.88"}, "bader_charges_e": {"Sn13": 2.52, "Sn16": 2.88, "F92": -0.77, "B151": 2.16, "Cl153": -0.67}, "gap_eV": {"r²SCAN+rVV10": 1.78, "HSE06-D3(BJ)": 2.67}, "dipole_e_Å": 0.22}, {"state": "intermediate 1", "is": "a minimum", "energy_eV": 0.22, "lengths_Å": {"Cl153–Sn13": 2.66, "B151–F92": 1.52, "B151–Cl153": 1.98, "F92–Sn16": 2.06}}, {"state": "saddle 2", "is": "a saddle", "energy_eV": 0.29, "lengths_Å": {"Cl153–Sn13": 2.47, "B151–F92": 1.42, "B151–Cl153": 2.45, "F92–Sn16": 2.17}, "angles_deg": {"B151–Cl153–Sn13": 112, "Cl153–B151–F92": 93, "Sn16–F92–B151": 138}, "imaginary_wavenumber_per_cm": 105, "bonded_neighbours_Å": {"Sn13": "F79 1.89, F115 2.12, F78 2.17, F90 2.54, Cl150 2.29, Cl153 2.47, Cl149 2.60", "Sn16": "F93 1.89, F90 1.90, F102 2.00, F91 2.00, F127 2.02, F92 2.17", "F92": "B151 1.42, Sn16 2.17", "B151": "F92 1.42, Cl152 1.73, Cl154 1.73", "Cl153": "Sn13 2.47"}, "bader_charges_e": {"Sn13": 2.47, "Sn16": 2.87, "F92": -0.84, "B151": 2.21, "Cl153": -0.54}, "gap_eV": {"r²SCAN+rVV10": 2.72, "HSE06-D3(BJ)": 3.66}, "dipole_e_Å": 0.54, "other_bonds_since_the_reactants": "Sn13–F90 parted"}, {"state": "the path's end", "is": "a minimum", "energy_eV": 0.25, "lengths_Å": {"Cl153–Sn13": 2.43, "B151–F92": 1.39, "B151–Cl153": 2.99, "F92–Sn16": 2.23}, "bonded_neighbours_Å": {"Sn13": "F79 1.90, F115 2.15, F78 2.17, F90 2.55, Cl150 2.30, Cl153 2.43, Cl149 2.61", "Sn16": "F93 1.88, F90 1.90, F102 1.99, F91 2.00, F127 2.02, F92 2.23", "F92": "B151 1.39, Sn16 2.23", "B151": "F92 1.39, Cl152 1.71, Cl154 1.71", "Cl153": "Sn13 2.43"}, "bader_charges_e": {"Sn13": 2.46, "Sn16": 2.87, "F92": -0.84, "B151": 2.25, "Cl153": -0.57}, "gap_eV": {"r²SCAN+rVV10": 2.62, "HSE06-D3(BJ)": 3.56}, "dipole_e_Å": 0.68, "other_bonds_since_the_reactants": "Sn13–F90 parted"}, {"state": "the surface after the step", "is": "a minimum", "lengths_Å": {"Cl153–Sn13": 2.31}, "bonded_neighbours_Å": {"Sn13": "F115 2.03, F79 2.26, F78 2.29, Cl150 2.30, Cl153 2.31, Cl149 2.45", "Sn16": "F90 1.87, F93 1.89, F91 2.04, F127 2.04, F79 2.05, F102 2.12", "Cl153": "Sn13 2.31"}, "bader_charges_e": {"Sn13": 2.36, "Sn16": 2.85, "Cl153": -0.47}, "gap_eV": {"r²SCAN+rVV10": 2.27, "HSE06-D3(BJ)": 3.23}, "band_edges_from_the_vacuum_eV": {"r²SCAN+rVV10": {"highest_filled": -8.9, "lowest_empty": -6.63}, "HSE06-D3(BJ)": {"highest_filled": -9.62, "lowest_empty": -6.39}}, "dipole_e_Å": 0.22, "other_bonds_since_the_reactants": "Sn16–F79 formed, and Sn13–F90 parted"}, {"state": "the leaving gas", "is": "a molecule of BCl₂F", "lengths_Å": {"B151–F92": 1.31}, "stiff_vibrations_per_cm": [1323], "bonded_neighbours_Å": {"F92": "B151 1.31", "B151": "F92 1.31, Cl152 1.74, Cl154 1.74"}, "bader_charges_e": {"F92": -0.84, "B151": 2.27}, "homo_lumo_gap_eV": {"r²SCAN+rVV10": 6.59, "HSE06-D3(BJ)": 7.53}}]}, "structures": {"about": "Positions in Å of the reacting groups and the atoms that hold them, with the vacuum along +z. The minima and saddles are r²SCAN+rVV10's. The slab is periodic in its plane, so two bonded atoms may be printed a cell apart.", "the path's start": "Sn13 6.24 0.06 15.85; Sn16 5.15 -3.87 15.56; F78 7.04 1.95 15.63; F79 6.65 -0.14 14.01; F90 5.60 -1.90 15.77; F91 7.10 -4.42 15.57; F92 5.18 -4.03 17.43; F93 5.14 -3.81 13.67; F102 4.53 -5.80 15.51; F115 4.41 0.68 15.23; F127 3.21 -3.30 15.64; Cl149 8.35 -0.79 16.82; Cl150 5.58 0.45 17.99; B151 5.00 -3.23 20.02; Cl152 4.75 -4.87 20.54; Cl153 6.62 -2.58 19.94; Cl154 3.63 -2.22 19.63", "saddle 1": "Sn13 6.33 0.05 16.20; Sn16 5.11 -3.81 15.45; F78 6.84 2.03 15.58; F79 6.91 -0.34 14.44; F90 5.39 -1.88 15.77; F91 7.01 -4.46 15.57; F92 5.17 -4.10 17.43; F93 5.10 -3.80 13.57; F102 4.50 -5.73 15.52; F115 4.50 0.59 15.41; F127 3.17 -3.35 15.67; Cl149 8.77 0.16 16.87; Cl150 5.69 0.95 18.19; B151 5.47 -3.09 18.67; Cl152 5.80 -4.16 20.03; Cl153 7.03 -2.22 18.08; Cl154 4.03 -2.04 18.73", "saddle 2": "Sn13 6.48 0.12 16.46; Sn16 5.07 -3.81 15.30; F78 6.89 2.08 15.62; F79 7.06 -0.38 14.73; F90 5.24 -1.95 15.65; F91 6.94 -4.45 15.60; F92 5.09 -3.98 17.46; F93 5.06 -3.90 13.42; F102 4.53 -5.71 15.59; F115 4.59 0.56 15.59; F127 3.11 -3.46 15.63; Cl149 9.00 0.52 16.94; Cl150 5.77 1.25 18.33; B151 5.14 -3.10 18.58; Cl152 5.84 -3.81 19.99; Cl153 7.11 -1.90 17.73; Cl154 3.93 -1.86 18.61", "the path's end": "Sn13 6.52 0.09 16.41; Sn16 5.06 -3.81 15.27; F78 6.86 2.09 15.62; F79 6.98 -0.34 14.62; F90 5.18 -1.96 15.72; F91 6.92 -4.46 15.59; F92 5.05 -4.10 17.48; F93 5.07 -3.88 13.39; F102 4.53 -5.71 15.53; F115 4.59 0.56 15.59; F127 3.10 -3.49 15.63; Cl149 9.03 0.63 16.86; Cl150 5.77 1.11 18.32; B151 5.01 -3.41 18.69; Cl152 5.90 -4.12 19.97; Cl153 7.32 -1.92 17.50; Cl154 3.96 -2.06 18.79"}, "notes_on_the_results": {"doubts": ["What leaves is still bonded at the path's end (Sn16–F92), yet its leaving costs little or nothing. The surface's rearrangement afterwards probably hides that cost, so the desorption energy and the largest rise may be far too low.", "This path leaves the surface 0.53 eV above its lowest form, so its reaction energy, and any rise to its products, overstate what the exchange has to cost from this start."]}, "run_times": ["search for low forms with the learned potential PET-MAD and D3(BJ), 7 runs (145 to 150 atoms): 1,744 to 8,498 s each on 16 vCPUs (AMD EPYC).", "r²SCAN+rVV10 relaxation, with the learned potential PET-MAD choosing the steps, 16 runs (150 to 154 atoms): 55 to 423 s each on 16 vCPUs (AMD EPYC, AMD EPYC 9755, Intel Xeon, Intel Xeon 6975P-C).", "r²SCAN+rVV10 single point, with a search for lower electronic states, 21 runs (150 to 154 atoms): 76 to 179 s each on 16 vCPUs (AMD EPYC, AMD EPYC 9755, Intel Xeon, Intel Xeon 6975P-C).", "search for a molecule's low forms with the learned potential OrbMol-v2, 2 runs (4 atoms): 10 to 11 s each on 8 vCPUs (AMD EPYC).", "search for the step's paths with the learned potential PET-MAD and D3(BJ) (154 atoms): 7,589 s on 16 vCPUs (AMD EPYC).", "r²SCAN+rVV10 relaxation of a molecule in the DFT code, with the learned potential PET-MAD choosing the steps, 3 runs (4 atoms): 17 to 23 s each on 8 vCPUs (AMD EPYC, AMD EPYC 9755).", "r²SCAN+rVV10 single point of a molecule in the DFT code, with a search for lower electronic states, 5 runs (4 atoms): 17 to 38 s each on 8 vCPUs (AMD EPYC, AMD EPYC 9755).", "r²SCAN+rVV10 search for saddles and their ends in the DFT code, with the learned potential PET-MAD choosing the steps, 2 runs (154 atoms): 808 to 1,567 s each on 16 vCPUs (AMD EPYC, Intel Xeon Platinum 8375C).", "rev-vdW-DF2 single point of a molecule in the DFT code, with a search for lower electronic states, 4 runs (4 atoms): 12 to 36 s each on 8 vCPUs (AMD EPYC).", "RPBE single point of a molecule in the DFT code, with a search for lower electronic states, 4 runs (4 atoms): 7 to 18 s each on 8 vCPUs (AMD EPYC).", "HSE06-D3(BJ) single point of a molecule in the DFT code, with a search for lower electronic states, 4 runs (4 atoms): 13 to 36 s each on 8 vCPUs (AMD EPYC).", "ωB97M-V single point of a molecule in the DFT code, with a search for lower electronic states, 4 runs (4 atoms): 33 to 93 s each on 8 vCPUs (AMD EPYC).", "rev-vdW-DF2 single point, with a search for lower electronic states, 4 runs (150 atoms): 56 to 88 s each on 16 vCPUs (AMD EPYC).", "RPBE single point, with a search for lower electronic states, 4 runs (150 atoms): 42 to 92 s each on 16 vCPUs (AMD EPYC, AMD EPYC 9755).", "HSE06-D3(BJ) single point, with a search for lower electronic states (150 atoms): 19 s on one H100.", "ωB97M-V single point, with a search for lower electronic states, 2 runs (150 atoms): 42 to 43 s each on one H100.", "rev-vdW-DF2 single points on 5 structures in the DFT code, with a search for lower electronic states (154 atoms): 648 s on 16 vCPUs (AMD EPYC 9755).", "RPBE single points on 5 structures in the DFT code, with a search for lower electronic states (154 atoms): 250 s on 16 vCPUs (AMD EPYC).", "HSE06-D3(BJ) single points on 5 structures in the DFT code, with a search for lower electronic states (154 atoms): 94 s on one H100.", "ωB97M-V single points on 5 structures in the DFT code, with a search for lower electronic states (154 atoms): 199 s on one H100.", "r²SCAN+rVV10 force constants by finite differences in the DFT code, 6 runs (150 to 154 atoms): 912 to 2,228 s each on 16 vCPUs (AMD EPYC, Intel Xeon).", "r²SCAN+rVV10 force constants by finite differences in the DFT code, 2 runs (4 atoms): 57 to 60 s each on 8 vCPUs (AMD EPYC).", "search for bound states with the learned potential PET-MAD and D3(BJ) (154 atoms): 416 s on 16 vCPUs (Intel Xeon).", "search for low forms with the learned potential PET-MAD and D3(BJ) (150 atoms): 3,029 s on 32 vCPUs (AMD EPYC).", "HSE06-D3(BJ) single point, with a search for lower electronic states, 2 runs (150 atoms): 19 to 21 s each on one H200.", "ωB97M-V single point, with a search for lower electronic states (150 atoms): 40 s on one H200.", "HSE06-D3(BJ) single point, with a search for lower electronic states (150 atoms): 755 s on 16 vCPUs (Intel Xeon).", "ωB97M-V single point, with a search for lower electronic states (150 atoms): 2,712 s on 16 vCPUs (AMD EPYC).", "r²SCAN+rVV10 relaxation of a molecule in the DFT code, with the learned potential OrbMol-v2 choosing the steps, 2 runs (4 atoms): 14 to 22 s each on 16 vCPUs (AMD EPYC)."]}